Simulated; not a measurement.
{"material": "amorphous SiO₂/largely crystalline HfO₂ with an oxide layer of 50% Mg and 50% Y", "family": "dipole layers between amorphous silica and largely crystalline hafnia", "design": {"dopant": "Mg", "codopant": "Y", "share": 50}, "added_cations_1e14_per_cm2": {"Mg": 3.63, "Y": 3.63}, "method": "Learned potentials made this structure. NEP89 quenched the two films, and PET-MAD relaxed them, and then, with every mass set to 25 u, melted the middle of the stack at 5000 K, held it at 3200 K for 4.5 ps, cooled it to 1400 K in 9 ps and then to 100 K, and relaxed it. r²SCAN at 500 eV (PAW, Γ point, dipole correction) then relaxed it for up to 12 steps, towards 0.12 eV/Å. Atoms tagged 0 stayed where the potentials put them, and those tagged 2 moved as one body. The undoped stacks' and crystalline oxides' values were calculated beforehand in the DFT code, with the same PAW files. A threshold shift is the vacuum step of a blank, which is the same stack with a layer of HfO₂, less this stack's.", "check_against_measurements": "This method missed its check: for six elements, differences between mean shifts were 0.32 V off, where 0.25 was allowed and predicting no change gives 0.44. That supports a large change's direction, and not its size. The other quantities are unchecked. Measured with Y alone, in other stacks: −0.14 V for 0.1 nm of its oxide, and −0.22 V for 0.7 nm (Zheng et al., IEEE Transactions on Electron Devices, 2022).", "limits": "There is no silicon channel, gate metal or fixed charge, and the layer was put at the interface by hand. The potentials have no explicit long-range electrostatics. PET-MAD's energies favour large dipoles more than r²SCAN's do, so it probably exaggerates differences between layers. The slab's free faces can set its gap. The melt's height is fixed by an assumed volume for each oxide, which the added thickness mostly repeats.", "note": "This is one small glass. Its step scatters from glass to glass by 0.6 to 1.2 V, depending on the layer, so only the mean of many is a prediction. A state's shares are as the DFT code divides it among the atoms, and another division would give other shares.", "zero_of_the_shifts": "The blank only adds HfO₂ to HfO₂, which should shift nothing, yet its vacuum step lies 0.26 ± 0.05 V from that of the stack with no layer, for an unknown cause. So the zero of these shifts is unsure by about that much, and those from the blank were mostly more negative than the measured ones.", "threshold_shift_of_all_cells_V": {"mean": -0.422, "standard_error": 0.072, "cells": 128, "mean_from_the_stack_with_no_layer": -0.158}, "r2SCAN": {"vacuum_step_hafnia_less_silica_eV": -2.201, "slab_gap_eV": 3.941, "highest_filled_state_shares": {"Si": 0.04, "O": 0.94, "Hf": 0.01, "Mg": 0.01, "Y": 0.0}, "lowest_empty_state_shares": {"Si": 0.0, "O": 0.4, "Hf": 0.6, "Mg": 0.0, "Y": 0.0}, "threshold_shift_V": 0.36, "largest_force_left_eV_per_angstrom": 0.1, "dopants": {"Mg": {"effective_coordination_number": 4.3, "oxygen_bond_angstrom": 2.0, "share_of_its_oxygens_on_Si": 0.69, "share_of_its_oxygens_on_Hf": 0.38}, "Y": {"effective_coordination_number": 5.28, "oxygen_bond_angstrom": 2.244, "share_of_its_oxygens_on_Si": 0.58, "share_of_its_oxygens_on_Hf": 0.37}}, "Si_O_Si_bridges": 41, "oxygens_on_one_Si": 14, "O_O_bonds": 0}, "structure_from_the_learned_potentials": {"cell_angstrom": [10.5, 10.5, 29.0], "elements": "Si O O O O Si Si O O O Si O Si O O Si Si O Si Si O O O O O O O Si O O Si O O O O O O O Si O Si Si O O Si O Si O O O O Si O O O O Si O O O Si O O Si O O Si O O Si Si Si O O O O Hf O O Hf Hf O O O O O Hf O O O O O Hf O O O Hf O O O O O O Hf O O Hf Hf Hf O O O O O Hf O O Hf Hf Hf O O Hf O O Hf O O O O Hf Hf O O Hf O Hf O Hf Hf O Hf Hf O O Mg Y O O O O Mg O O O O Mg O Y Mg Y Y", "tags": "111110100100100011010101010011010011110010011010100100100001111001011011112111211211121112121122212211112122121221111112222221212122112222122222111111111111111111", "positions_angstrom": [[6.948, 1.589, 11.87], [5.472, 9.108, 12.791], [9.659, 9.779, 14.335], [7.653, 1.058, 13.27], [3.333, 6.105, 12.437], [1.683, 9.349, 6.044], [9.544, 6.046, 9.669], [3.358, 4.165, 8.64], [4.925, 0.256, 5.802], [9.548, 4.351, 9.665], [9.61, 0.079, 6.228], [5.833, 0.377, 8.268], [4.212, 3.02, 11.538], [0.012, 7.313, 8.92], [5.95, 8.423, 5.472], [5.747, 9.278, 8.538], [8.96, 2.876, 9.862], [4.892, 4.407, 11.089], [7.364, 8.308, 6.316], [2.661, 0.027, 12.83], [2.105, 6.207, 7.888], [9.547, 6.394, 11.22], [8.967, 1.576, 6.05], [6.919, 5.793, 16.105], [4.511, 8.769, 7.593], [5.353, 8.867, 10.038], [7.072, 8.589, 7.9], [4.584, 9.181, 5.999], [7.839, 2.646, 11.057], [3.362, 3.316, 12.91], [1.116, 0.447, 8.349], [1.578, 1.141, 12.214], [8.209, 4.13, 6.741], [3.106, 8.949, 5.321], [7.552, 7.784, 13.572], [0.07, 7.316, 13.543], [5.494, 2.217, 12.338], [6.405, 0.335, 11.032], [8.014, 2.541, 6.972], [8.266, 6.064, 8.641], [6.065, 7.635, 13.138], [0.682, 6.831, 7.516], [0.907, 7.991, 6.438], [9.709, 0.131, 11.933], [5.207, 9.778, 11.359], [1.533, 2.036, 8.334], [9.251, 0.581, 13.448], [8.243, 2.182, 8.544], [1.531, 5.175, 10.255], [2.145, 10.183, 7.356], [6.48, 2.259, 6.565], [0.414, 0.814, 11.091], [10.131, 0.107, 7.786], [10.202, 5.732, 6.86], [3.343, 0.79, 14.072], [7.892, 6.78, 6.147], [8.597, 5.654, 7.091], [3.987, 2.076, 7.374], [8.492, 9.428, 5.909], [7.153, 7.844, 20.023], [0.42, 8.721, 14.215], [3.848, 6.439, 9.867], [10.274, 2.088, 10.383], [5.31, 1.259, 7.006], [0.48, 10.253, 5.35], [3.6, 2.247, 10.202], [3.064, 2.584, 8.572], [1.113, 10.45, 9.906], [3.663, 10.249, 11.583], [2.675, 5.5, 9.207], [4.478, 5.974, 11.28], [7.106, 4.659, 14.96], [0.168, 0.09, 19.943], [2.124, 0.041, 17.947], [1.95, 9.269, 21.865], [8.748, 0.111, 17.96], [7.3, 9.262, 18.583], [5.138, 6.971, 14.304], [8.948, 9.269, 21.864], [5.148, 6.824, 16.293], [2.107, 6.398, 19.58], [3.7, 8.943, 23.678], [1.538, 7.742, 18.238], [3.465, 2.566, 18.996], [9.009, 8.082, 18.313], [1.946, 1.296, 21.664], [0.076, 4.051, 17.987], [0.174, 5.637, 19.967], [3.787, 5.351, 20.094], [5.449, 4.017, 21.864], [8.929, 2.784, 17.985], [8.95, 4.021, 21.867], [5.464, 6.629, 19.586], [3.73, 0.173, 20.028], [3.699, 1.25, 23.618], [0.198, 6.502, 23.628], [3.701, 10.382, 22.147], [7.146, 5.29, 19.846], [7.2, 6.501, 23.623], [1.95, 4.021, 21.862], [3.459, 5.681, 15.947], [7.228, 0.134, 20.049], [5.475, 10.498, 18.062], [5.338, 1.576, 19.343], [0.202, 3.691, 23.677], [5.875, 7.931, 17.875], [5.449, 7.796, 23.254], [0.198, 10.384, 22.148], [7.275, 3.914, 17.88], [7.198, 3.691, 23.679], [0.442, 2.613, 19.39], [0.198, 8.944, 23.677], [8.947, 1.297, 21.667], [5.647, 4.19, 14.397], [3.728, 3.986, 17.446], [7.672, 3.387, 15.833], [5.518, 2.811, 17.507], [8.932, 1.437, 19.475], [8.789, 6.537, 19.544], [8.948, 7.797, 23.254], [8.95, 6.548, 21.67], [3.701, 6.501, 23.626], [5.449, 2.545, 23.253], [5.447, 1.296, 21.667], [0.199, 1.251, 23.62], [1.934, 1.265, 19.565], [7.197, 8.942, 23.678], [8.954, 5.29, 17.946], [5.447, 6.544, 21.67], [3.775, 7.841, 19.566], [8.949, 2.546, 23.253], [1.948, 7.798, 23.258], [1.993, 4.944, 18.118], [7.069, 2.606, 19.534], [0.2, 5.136, 22.155], [5.45, 9.267, 21.862], [3.7, 5.134, 22.152], [7.2, 1.25, 23.624], [3.767, 9.328, 18.219], [7.2, 5.133, 22.152], [1.948, 6.548, 21.673], [1.949, 2.546, 23.25], [7.2, 10.384, 22.15], [3.699, 3.692, 23.678], [1.711, 9.311, 13.345], [3.988, 5.166, 14.019], [0.165, 9.394, 17.699], [3.72, 8.332, 16.512], [5.171, 5.402, 17.915], [10.016, 1.832, 14.08], [0.46, 3.526, 16.174], [8.816, 6.574, 13.003], [8.262, 4.919, 13.88], [0.838, 8.477, 15.76], [5.818, 6.724, 11.786], [3.387, 2.975, 15.768], [9.569, 3.665, 14.705], [0.664, 4.315, 13.559], [1.663, 2.608, 14.302], [2.132, 7.165, 16.388], [5.024, 2.119, 14.701], [1.128, 5.838, 12.214]]}, "structure_after_r2SCAN": {"cell_angstrom": [10.5, 10.5, 29.0], "elements": "Si O O O O Si Si O O O Si O Si O O Si Si O Si Si O O O O O O O Si O O Si O O O O O O O Si O Si Si O O Si O Si O O O O Si O O O O Si O O O Si O O Si O O Si O O Si Si Si O O O O Hf O O Hf Hf O O O O O Hf O O O O O Hf O O O Hf O O O O O O Hf O O Hf Hf Hf O O O O O Hf O O Hf Hf Hf O O Hf O O Hf O O O O Hf Hf O O Hf O Hf O Hf Hf O Hf Hf O O Mg Y O O O O Mg O O O O Mg O Y Mg Y Y", "tags": "111110100100100011010101010011010011110010011010100100100001111001011011112111211211121112121122212211112122121221111112222221212122112222122222111111111111111111", "positions_angstrom": [[6.998, 1.548, 11.826], [5.403, 9.11, 12.778], [9.712, 9.79, 14.303], [7.663, 1.042, 13.257], [3.325, 6.051, 12.414], [1.683, 9.349, 6.044], [9.547, 6.046, 9.658], [3.358, 4.165, 8.64], [4.925, 0.256, 5.802], [9.562, 4.352, 9.649], [9.61, 0.079, 6.228], [5.833, 0.377, 8.268], [4.251, 3.008, 11.506], [0.012, 7.313, 8.92], [5.95, 8.423, 5.472], [5.747, 9.278, 8.538], [8.986, 2.876, 9.84], [4.906, 4.405, 11.066], [7.364, 8.308, 6.316], [2.664, 0.002, 12.754], [2.105, 6.207, 7.888], [9.543, 6.386, 11.21], [8.967, 1.576, 6.05], [7.074, 6.031, 15.873], [4.511, 8.769, 7.593], [5.356, 8.841, 10.028], [7.072, 8.589, 7.9], [4.584, 9.181, 5.999], [7.884, 2.621, 11.044], [3.482, 3.254, 12.944], [1.116, 0.447, 8.349], [1.58, 1.136, 12.187], [8.209, 4.13, 6.741], [3.106, 8.949, 5.321], [7.516, 7.833, 13.516], [0.04, 7.308, 13.534], [5.548, 2.201, 12.251], [6.454, 0.278, 11.02], [8.014, 2.541, 6.972], [8.266, 6.064, 8.641], [6.023, 7.643, 13.115], [0.682, 6.831, 7.516], [0.907, 7.991, 6.438], [9.696, 0.134, 11.892], [5.207, 9.767, 11.329], [1.533, 2.036, 8.334], [9.273, 0.584, 13.415], [8.243, 2.182, 8.544], [1.533, 5.179, 10.256], [2.145, 10.183, 7.356], [6.48, 2.259, 6.565], [0.415, 0.809, 11.065], [10.131, 0.107, 7.786], [10.202, 5.732, 6.86], [3.362, 0.723, 14.008], [7.892, 6.78, 6.147], [8.597, 5.654, 7.091], [3.987, 2.076, 7.374], [8.492, 9.428, 5.909], [7.287, 7.559, 19.945], [0.451, 8.712, 14.163], [3.85, 6.443, 9.852], [10.306, 2.097, 10.358], [5.31, 1.259, 7.006], [0.48, 10.253, 5.35], [3.604, 2.244, 10.196], [3.064, 2.584, 8.572], [1.114, 10.428, 9.898], [3.667, 10.271, 11.498], [2.675, 5.5, 9.207], [4.472, 5.967, 11.258], [7.2, 4.709, 14.956], [0.336, -0.205, 19.907], [2.296, -0.244, 17.941], [2.116, 8.985, 21.812], [8.912, -0.132, 17.9], [7.463, 9.012, 18.525], [5.079, 6.958, 14.248], [9.114, 8.985, 21.81], [5.219, 6.694, 16.229], [2.241, 6.1, 19.5], [3.866, 8.659, 23.624], [1.566, 7.358, 18.13], [3.625, 2.292, 18.998], [9.172, 7.846, 18.309], [2.111, 1.013, 21.61], [0.195, 3.81, 17.952], [0.315, 5.335, 19.928], [3.97, 5.069, 20.009], [5.615, 3.734, 21.81], [9.06, 2.542, 17.964], [9.116, 3.737, 21.814], [5.594, 6.382, 19.517], [3.917, -0.109, 19.992], [3.864, 0.966, 23.565], [0.364, 6.218, 23.575], [3.866, 10.098, 22.094], [7.293, 5.013, 19.809], [7.365, 6.217, 23.57], [2.116, 3.737, 21.809], [3.531, 5.541, 15.957], [7.421, -0.172, 20.013], [5.676, 10.302, 18.03], [5.506, 1.324, 19.341], [0.368, 3.407, 23.624], [5.915, 7.774, 17.869], [5.614, 7.513, 23.2], [0.364, 10.1, 22.095], [7.412, 3.67, 17.989], [7.364, 3.407, 23.626], [0.594, 2.296, 19.289], [0.364, 8.661, 23.624], [9.112, 1.013, 21.614], [5.718, 4.183, 14.471], [3.91, 3.765, 17.465], [7.778, 3.504, 15.906], [5.68, 2.596, 17.611], [9.115, 1.16, 19.425], [8.948, 6.29, 19.497], [9.114, 7.513, 23.201], [9.116, 6.264, 21.616], [3.866, 6.217, 23.572], [5.614, 2.262, 23.2], [5.612, 1.012, 21.614], [0.364, 0.967, 23.567], [2.112, 1.0, 19.521], [7.363, 8.658, 23.625], [9.082, 5.068, 17.912], [5.612, 6.26, 21.617], [3.866, 7.552, 19.472], [9.115, 2.262, 23.2], [2.114, 7.514, 23.204], [2.145, 4.571, 18.147], [7.27, 2.307, 19.588], [0.365, 4.852, 22.101], [5.616, 8.984, 21.808], [3.866, 4.851, 22.099], [7.366, 0.966, 23.571], [4.001, 9.109, 18.187], [7.365, 4.849, 22.098], [2.114, 6.264, 21.619], [2.115, 2.262, 23.196], [7.366, 10.1, 22.097], [3.865, 3.408, 23.624], [1.714, 9.269, 13.233], [4.029, 5.122, 13.989], [0.324, 9.159, 17.701], [3.81, 8.216, 16.452], [5.417, 5.184, 17.798], [10.036, 1.851, 14.007], [0.539, 3.363, 16.128], [8.775, 6.597, 12.971], [8.318, 4.873, 13.808], [0.952, 8.456, 15.681], [5.802, 6.728, 11.764], [3.499, 2.797, 15.799], [9.644, 3.68, 14.668], [0.805, 4.323, 13.612], [1.713, 2.553, 14.306], [2.222, 7.075, 16.263], [5.053, 2.067, 14.524], [1.112, 5.84, 12.212]]}, "run_times": ["melt and quench of 2 cells with the learned potential PET-MAD, 64 runs (162 atoms): 3,751 to 5,517 s each on 4 vCPUs (AMD EPYC).", "r²SCAN relaxation, 128 runs (162 atoms): 134 to 1,151 s each on 16 vCPUs (AMD EPYC, Intel Xeon).", "HSE06 single point, 4 runs (162 atoms): 426 to 586 s each on 16 vCPUs (AMD EPYC)."]}